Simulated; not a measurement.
{"material": "amorphous Sn₅₅Si₂₈In₁₇ oxide", "nominal_atomic_percent": {"In": 5.83, "O": 65.69, "Si": 9.61, "Sn": 18.87}, "how_its_cells_were_made": "The learned potential PET-MAD-S 1.6 cooled 6 melts of about 101 atoms (starting temperature 3200 to 3900 K) at 71 to 87 K/ps, with its pressure corrected to DFT's, to 45% of their starting temperature, and then to 300 K in a few ps. VASP, in r²SCAN+rVV10 without spin, then relaxed each glass's atoms and volume at 0 K. Springs kept the hot anions from pairing. So fast a quench leaves more disorder than a real glass has, and the composition may really crystallise or unmix.", "cell": "Number 6 of 6. One cell's values scatter about the glass's.", "atoms_in_the_cell": {"In": 6, "O": 67, "Si": 10, "Sn": 19}, "structure": {"method": "A learned potential's quench, last relaxed in r²SCAN+rVV10 by our DFT code.", "cubic_cell_side_angstrom": 11.053, "positions_angstrom": {"In": [[9.37, 8.19, 6.01], [6.04, 9.52, 6.63], [3.05, 10.07, 0.8], [6.1, 10.88, 10.48], [8.01, 0.53, 7.33], [7.97, 3.73, 9.15]], "O": [[2.13, 1.74, 5.66], [7.24, 6.81, 0.49], [8.17, 10.37, 10.89], [6.66, 7.4, 2.98], [9.82, 10.12, 3.49], [1.23, 3.33, 0.48], [10.77, 0.77, 10.2], [2.39, 1.0, 10.56], [7.35, 10.25, 2.45], [5.29, 5.64, 6.36], [3.58, 2.74, 2.38], [5.9, 4.46, 0.59], [6.72, 5.6, 9.42], [1.52, 10.54, 4.61], [0.27, 3.59, 6.5], [8.55, 7.7, 8.04], [4.09, 10.26, 9.97], [3.73, 1.22, 8.28], [5.19, 9.02, 4.62], [3.9, 2.99, 10.64], [4.43, 3.04, 6.36], [0.31, 1.2, 7.59], [6.07, 3.08, 8.32], [2.7, 7.66, 8.69], [0.26, 8.66, 1.4], [1.05, 2.75, 3.28], [2.81, 5.53, 1.14], [8.18, 0.91, 4.14], [2.44, 8.44, 3.28], [2.83, 7.61, 5.78], [8.12, 9.86, 6.15], [8.53, 1.71, 8.92], [8.09, 2.38, 6.18], [9.1, 7.62, 2.08], [4.06, 0.39, 4.14], [11.05, 8.08, 4.68], [6.02, 0.6, 6.39], [1.11, 5.56, 9.72], [2.05, 3.15, 8.96], [10.79, 5.98, 1.05], [10.76, 6.46, 6.62], [3.97, 5.28, 8.88], [6.73, 1.77, 10.9], [9.28, 1.0, 1.75], [9.79, 7.82, 10.49], [4.74, 6.78, 11.04], [4.94, 0.47, 1.36], [1.61, 10.45, 8.8], [4.27, 6.12, 3.52], [6.63, 4.5, 4.48], [6.93, 10.07, 8.65], [7.41, 7.21, 5.69], [6.69, 2.74, 2.59], [4.63, 9.02, 1.81], [10.49, 1.56, 5.21], [2.55, 8.06, 0.51], [9.96, 4.56, 8.95], [3.74, 10.17, 6.67], [7.82, 4.77, 7.2], [9.1, 3.36, 0.02], [10.01, 10.13, 8.31], [1.72, 10.95, 2.08], [5.42, 7.82, 7.69], [2.18, 5.39, 6.73], [8.0, 5.21, 2.39], [1.42, 5.63, 3.54], [8.95, 3.4, 3.9]], "Si": [[8.69, 0.02, 2.88], [7.57, 3.91, 3.22], [6.07, 5.86, 10.91], [2.97, 0.14, 9.24], [0.59, 2.05, 6.26], [10.28, 7.54, 0.95], [9.01, 2.09, 4.83], [7.75, 6.77, 2.01], [2.28, 2.63, 10.5], [0.12, 0.13, 8.78]], "Sn": [[4.1, 3.33, 8.53], [2.11, 4.17, 2.41], [8.71, 9.09, 9.45], [4.08, 1.05, 6.23], [2.83, 6.52, 10.28], [5.91, 6.49, 4.54], [0.55, 9.42, 3.17], [3.62, 7.24, 2.04], [5.52, 10.33, 2.99], [1.18, 6.51, 5.23], [6.99, 6.53, 7.61], [6.42, 3.62, 6.35], [2.23, 1.22, 3.51], [3.71, 6.66, 7.35], [10.71, 4.54, 10.81], [5.33, 2.6, 1.14], [8.93, 1.29, 10.9], [0.5, 5.02, 7.83], [3.15, 9.37, 4.95]]}}, "density": {"method": "The volume that VASP's r²SCAN+rVV10 gave after the learned potential's quench.", "known_error": "It was 4% from the measured density (root mean square) in 45 oxide glasses and dense films.", "g_per_cm3": 5.28}, "thermal_conductivity": {"method": "Calculated by the harmonic theory of Allen and Feldman, in r²SCAN+rVV10 without spin, by our plane-wave PAW DFT code. That relaxed the cell's atoms again at its volume, to 0.003 eV/Å, and found its force constants by perturbation theory, at 500 eV and Γ. They were interpolated to 4×4×4 wavevectors, with the long-ranged forces of the Born charges. A mode's diffusivity sums its couplings to the others by the heat flux, and we gave that sum's delta function a Gaussian's standard deviation of 1.2 meV, which is four spacings of the lower half of the modes. The modes have Bose–Einstein statistics, and the structure is frozen at every temperature. Anharmonicity, the long free paths of sound waves, any electrons' heat and a film's interfaces are left out.", "known_error": "It usually reads low, and it failed its check on films. For about 55 bulk oxide glasses at room temperature, it gave a median 0.8 of the measured value, and 0.65 to 1.1 for eight in ten. About a quarter of those were measured as diffusivities, which we multiplied by our own heat capacities. For 19 oxide and nitride films the median was 0.8 too, but that range was 0.5 to 1.6, and it predicted the changes between one laboratory's films no better than assuming none. In–Zn and In–Ga–Zn oxides read 0.45 to 0.75, and no oxide of Hf or Zr could be checked. Other temperatures are nearly unchecked, and the cold values can be much lower still, as Si₃N₄'s was at 100 K.", "at_300_k_w_per_m_k": 0.642, "along_x_y_and_z_at_300_k_w_per_m_k": [0.636, 0.601, 0.69], "by_temperature_w_per_m_k": {"100 K": 0.361, "150 K": 0.475, "200 K": 0.552, "250 K": 0.605, "300 K": 0.642, "400 K": 0.69, "500 K": 0.717, "600 K": 0.733}}, "dielectric_response": {"method": "Perturbation theory in r²SCAN+rVV10 by our DFT code, on a shifted 2×2×2 mesh, with the ions' part from the harmonic modes at Γ. One soft mode can dominate that part in a cell.", "known_error": "These weren't themselves checked against measurements. In 356 oxide cells both constants were a median 2% above those of a method in VASP, whose static constant erred by about 25% against measured oxides. That one was 1.6 to 1.8 times too high for five of nine films with much La or Zr, and only 0.4 to 0.6 of the four highest measured constants, those of Nb₂O₅, SrTa₂O₆, LaLuO₃ and a bismuth borate.", "electronic_dielectric_constant": 3.58, "static_dielectric_constant": 10.8, "mean_born_charges_e": {"In": 3.24, "O": -1.9, "Si": 3.42, "Sn": 3.89}}, "run_times": ["r²SCAN+rVV10 relaxation, perturbation theory with a field and Allen–Feldman sums in our DFT code (102 atoms): 564 s on 16 vCPUs (AMD EPYC)."]}